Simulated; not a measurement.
{"formula": "Sc7C2Sb3", "space_group": "Cmmm", "property": "orbital make-up of the electronic states", "method": {"name": "r²SCAN, with Löwdin's projections of the states", "program": "our DFT code", "known_error": "In our tests on 61 crystals, our DFT code and VASP agreed within 0.05 eV on a centre and 1 point on a share nine times in ten, but another choice of orbitals often changes a share by 10 to 60% of itself, and typically moves a centre by 0.1 eV, or by 0.3 for an early metal's d and 0.7 for a metal's p."}, "notes": ["Our DFT code projects the states on free atoms' orbitals, made orthogonal by Löwdin's method, and our own script averages over energy, so counts and shares are approximate.", "A shell's centre is the mean energy of the middle 80% of its filled states, over all its element's atoms, and its marks are the means around their 10% and 90% points. Its count includes its share of the bonds, so a formally empty shell has one too.", "Energies are from the Fermi level, and states are counted down to −17 eV. A shell may have gaps between its marks, so its centre is a mean and needn't be a level. Weight in a distant band can pull a mark far out, and the centre too.", "Densities of states are of both spins, and are converged to about 5%, except beside narrow peaks and in dips. Those at the Fermi level are averaged over about 0.1 eV, so beside a steep edge they take in its tail.", "The rest of the states lies in shells that aren't named, such as most elements' outer s, or in no orbital, as between the atoms. Most metals' empty p shells aren't projected on, so their neighbours' counts and shares take in part of that weight.", "The d shell of Sc is wide enough to take in part of the neighbours' states, so its weight in the filled states and at the Fermi level can be too high.", "These states are calculated without spin–orbit coupling, which would split Sb 5p.", "The remaining notes are on the crystal's structure and ground state.", "r²SCAN can give a metal moments that are too large, or that the real one lacks, and can choose the wrong order."], "values": {"filled_shells": {"Sc 3d": {"electrons_per_atom": 1.9, "centre_eV": -2.54, "lower_mark_eV": null, "upper_mark_eV": -0.3}, "C 2p": {"electrons_per_atom": 3.5, "centre_eV": -3.09, "lower_mark_eV": -4.7, "upper_mark_eV": -2.0}, "Sb 5s": {"electrons_per_atom": 1.6, "centre_eV": -10.25, "lower_mark_eV": -10.9, "upper_mark_eV": -8.3}, "Sb 5p": {"electrons_per_atom": 3.9, "centre_eV": -3.6, "lower_mark_eV": -5.1, "upper_mark_eV": -2.0}}, "states_at_the_fermi_level_per_eV_per_atom": 0.44, "mean_states_per_eV_per_atom_in_ranges_from_the_fermi_level": {"−1.5 to 0 eV": 0.27, "−0.3 to 0 eV": 0.53, "0 to 0.3 eV": 0.5, "0 to 1.5 eV": 0.98}, "shares_at_the_fermi_level_percent": {"Sc 3d": 82, "Sb 5p": 6, "C 2p": 3, "Sb 5s": 1, "the rest": 8}, "states_at_the_fermi_level_per_eV_per_atom_of_its_element": {"Sc 3d": 0.62, "C 2p": 0.082, "Sb 5s": 0.017, "Sb 5p": 0.1}}, "structure": {"cell": {"a": 4.497, "b": 23.415, "c": 4.443}, "sites": [["Sc", "2a", 0, 0, 0], ["Sc", "4i", 0, 0.197, 0], ["Sc", "4i", 0, 0.4036, 0], ["Sc", "4j", 0, 0.0972, 0.5], ["C", "4i", 0, 0.0967, 0], ["Sb", "2c", 0.5, 0, 0.5], ["Sb", "4j", 0, 0.3132, 0.5]], "relaxed_in": "r²SCAN", "starting_structure": "a calculated one from the Alexandria database"}, "ground_state": {"method": "r²SCAN", "program": "our DFT code", "energy_above_hull_meV_per_atom": 56, "magnetic_order": "antiferromagnetic"}, "notes_on_the_results": {"notes": ["Part of Sc 3d lies far down, among the s bands, which pull its lower mark down to −7.2 eV, so that isn't given as a value.", "Within 1.5 eV of the Fermi level the density of states, per eV and atom and averaged over about 0.1 eV, is highest (1.50) at +0.95 eV. Within 1.5 eV of the Fermi level it is lowest (0.046) at −0.95 eV."]}, "run_times": {"this_property": ["Our DFT code, r²SCAN single point with density of states (24 atoms, 192 k-points, 675-point k-mesh for the density of states, spin-polarised): 2.4 min on 16 vCPUs (AMD EPYC)."]}}